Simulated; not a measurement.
{"formula": "VCrMn2", "space_group": "P4/mmm", "property": "optical response and colour of a metal", "method": {"name": "r²SCAN", "program": "dft", "known_error": "In our tests on 21 metals, its reflectance near 633 nm missed the measured one by 4 percentage points in the median, but by 19 to 28 in copper, TiN and AuAl₂, and in an earlier test by 38 in VN."}, "notes": ["The spectrum is that of independent particles, without local fields or spin–orbit coupling. The free electrons' damping isn't calculated, but taken as 0.1 eV. The transitions between bands are smeared by 0.1 eV, and their lifetimes, which would smooth peaks and dips, are left out.", "A reflectance is a flat surface's at normal incidence, and the colour is that of its mirror reflection in daylight. They and ε are means over polarisations. The film is free-standing and has that mean ε, and the sunlight is AM1.5G. The sphere is far smaller than the wavelength, and a value for a range is a mean over photon energy. The dip is the lowest clear local minimum from 390 to 750 nm, and its place is only rough.", "These are the figures of the magnetic order that is given, and can change much with that order. The plasma energy and colour can be far off if the moments are false.", "The lowest plasmon is taken as the first energy at which ε₁ rises through zero with an ε₂ under 2, or under 5 if that zero is sharp. The strongest peak of energy loss can lie far higher. Over 8 eV ε₁ often grazes zero, so the plasmon can be many eV wide, and another zero could have counted. Its energy hasn't been tested against measurement.", "The remaining notes are on the crystal's structure and ground state.", "r²SCAN can give a metal moments that are too large, or that the real one lacks, and can choose the wrong order.", "r²SCAN's large moments on Mn made several metals' volumes over 5% too large in our tests."], "values": {"unscreened_plasma_energy_of_free_electrons_eV": 4.87, "least_unscreened_plasma_energy_over_polarisations_eV": 4.82, "polarisation_of_plasmon_and_onset": "none, as they are those of the mean ε", "lowest_plasmon_eV": 15.27, "interband_onset_eV": null, "reflectance_percent": {"450 nm": 47, "550 nm": 50, "633 nm": 46, "650 nm": 46}, "permittivity_at_633_nm": {"ε1": 9.0, "ε2": 17}, "dip_in_reflectance": {"wavelength_nm": 420, "reflectance_percent": 45}, "interband_ε2": {"0.5 eV": 17, "0.75 eV": 11, "1 eV": 9.8, "1.25 eV": 14, "1.5 eV": 16, "2 eV": 17, "3 eV": 16, "5 eV": 9.7}, "colour_CIELAB": {"L*": 75, "a*": -3, "b*": 1, "C*": 3}, "sunlight_absorbed_by_an_opaque_piece_percent": 49, "daylight_through_a_10_nm_film_percent": 23, "width_of_hyperbolic_range_eV": 0.0, "absorption_of_a_small_sphere_in_water_um2_per_um3": {"400 to 700 nm": 12, "700 to 1350 nm": 6.7}, "mean_interband_ε2_from_800_to_2500_nm": 13}, "structure": {"cell": {"a": 4.278, "c": 3.021}, "sites": [["V", "1a", 0, 0, 0], ["Cr", "1c", 0.5, 0.5, 0], ["Mn", "2e", 0, 0.5, 0.5]], "relaxed_in": "r²SCAN", "starting_structure": "a calculated one from the Alexandria database"}, "ground_state": {"method": "r²SCAN", "program": "dft", "energy_above_hull_meV_per_atom": 0, "magnetic_order": "ferrimagnetic"}, "notes_on_the_results": {"notes": ["The free electrons' plasma energy is 4.87 eV (4.8 across c and 5.0 along c). The mean ε₁ first rises through zero at 1.04 eV, but with an ε₂ of 12 that is too damped to count as a plasmon. The lowest zero that is sharp, or has little loss, is the plasmon at 15.27 eV.", "Up to 8 eV, the mean ε₂ of the transitions between bands has local peaks of 20 at 2.2 eV, 20 at 3.6 eV and 4.4 at 7.4 eV. It is already over 1 at 0.3 eV, the lowest energy that is looked at, so no onset is given. A clear window, in which it stays under 1 just above the plasmon, is looked for only where the plasmon lies under 5 eV.", "At 633 nm, depending on the polarisation, it reflects 48% across c and 42% along c, a contrast of 6 points.", "Between 0.5 and 5 eV, a small sphere of it in water absorbs with its most prominent peak at 1.00 eV, where its cross-section for each volume is 8.8 μm² per μm³ and ε is −2.5 + 11i for the polarisation that absorbs most. By 5 eV that cross-section has risen further, to 48. The sphere's plasmon needs ε₁ near −3.5 and a small ε₂.", "From 3.79 eV to 4.08 eV, ε₁ is negative for one polarisation and positive for another, and that is the widest of several such stretches. But to count as hyperbolic it has to be larger in size than ε₂ in both, and no such range is 0.05 eV wide. Within that stretch it comes nearest at 4.00 eV, where ε is −0.90 + 18i across c and 0.91 + 18i along c."]}, "run_times": {"this_property": ["r²SCAN single point with independent-particle optics (4 atoms, 3,630 k-points, 1,815-point k-mesh for the optics, 69 bands, k·p interpolation between the k-points, spin-polarised): 1.7 min on 4 vCPUs (AMD EPYC)."]}}